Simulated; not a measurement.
{"property": "how strain changes a hop's barrier", "host": "zircon-type ZrSiO4", "formula": "ZrSiO4", "defect": "an interstitial F", "symbol": "F_i", "method": "Plane-wave PAW DFT, in a supercell of 180 sites with one k-point away from Γ, Gaussian smearing of 0.01 eV and no symmetry, at 0 K and without vibrations, dispersion or spin–orbit coupling. The starts are the lowest form and the highest saddle of the lowest path for long-range travel that a search with elastic bands had found in r²SCAN, without strain and with an older build. r²SCAN relaxed the atoms to 0.005 eV/Å without strain, and to 0.01 at each strain of the series. The saddle, to twice those forces, came from a minimum-mode search that tested its curvature and order once but not its ends, and was mostly followed by relaxations across that mode and our own Newton steps along it. HSE06 and PBEsol each moved the atoms again, without strain. Each method has its own lattice and elastic constants, and its cutoff's middle is 570 eV in r²SCAN, 510 eV in HSE06 and 510 eV in PBEsol. Each relaxed cell was searched for lower electronic states. A strained one starts from the unstrained structure and magnetic order, so another form may come lower under strain. Dipoles come from the stress less the perfect supercell's, averaged over the defect's own symmetry. Charged formation energies have Kumagai and Oba's correction, with r²SCAN's static permittivity and its slope in the strain. Their dipoles take the band edge's own slope, in place of the program's estimated offset. A barrier is a plain difference of energies.", "known_error": "This kind missed its check against measurements. The main methods missed five measured migration volumes, all small, by 93% of their mean size on average. Only one was in a host with a gap, germanium, where r²SCAN has the right sign but over twice the size. No saddle's anisotropy was checked. A migration volume can depend on the supercell's size, mostly in oxides and Ge. In r²SCAN a larger supercell changed 13 of 77 migration volumes by over 10% and 0.5 Å³, with a median of 19% among those. Ten of them were among the 32 in oxides, and two among the five in Ge.", "definitions": "Strain and stress are positive in tension. The conventional cell's a lies along x and its b in the plane of x and y, and tensors are listed as xx, yy, zz, yz, xz and xy. The elastic dipole is minus the formation energy's slope in the strain, with the atoms' chemical potentials fixed. The relaxation volume is that energy's slope in the pressure, where 1 Å³ is 6.24 meV/GPa. It's the crystal's change of volume at a fixed number of sites. An atom's listed neighbours are only its nearest, and may leave out bonds that are over about a tenth longer. A charged defect's values depend on where its electrons go, and have the Fermi level tied to the valence band's top unless they name the conduction band. Where a strain splits either edge, dipoles and slopes take its mean. The barrier is the saddle's energy over the lowest form's, which needn't lie beside it, and leaves out the defect's formation. The migration dipole is the saddle's less the mean over the lowest form's orientations, and a positive migration volume means that pressure raises the barrier. Under biaxial strain the crystal is a film on the named plane with a free face, and under uniaxial stress a bar along the named direction with free sides, both by linear elasticity. Slopes are for the printed orientation under each equivalent plane or direction. The series takes at each sign the one that lowers the energy most, as if the defect could turn, and does so for the form and the saddle separately, so it gives the easiest copy of this hop, which needn't be enough for long-range travel. The barrier's slopes hold only while a strain splits the lowest form's orientations by less than kT.", "notes": ["Another saddle on the path lay within 0.15 eV of this one, and could become the highest under strain.", "Another form lay within 0.15 eV of the lowest, and could fall below it under strain.", "Another path's top lay within 0.15 eV of this saddle, and could come lower under strain.", "This charge needn't be the stable one at a given Fermi level.", "Without strain, one such path runs only along one line, or any equivalent one, and the search found none as low that spreads further."], "host_crystal": {"space_group": "I4_1/amd", "a_b_c_Å": {"r²SCAN": [6.623, 6.623, 5.988], "HSE06": [6.616, 6.616, 5.966], "PBEsol": [6.616, 6.616, 5.976]}, "volume_per_atom_Å3": {"r²SCAN": 10.94, "HSE06": 10.88, "PBEsol": 10.9}, "bulk_modulus_GPa": {"r²SCAN": 223, "HSE06": 223, "PBEsol": 217}, "elastic_constants_in_r²SCAN_GPa": {"C11": 417, "C12": 66, "C13": 154, "C33": 480, "C44": 110, "C66": 49}, "band_gap_eV": {"r²SCAN": 5.24, "HSE06": 6.49, "PBEsol": 4.7}, "gap_under_pressure_meV_per_GPa": {"r²SCAN": 27.6, "HSE06": 27.5, "PBEsol": 25.8}}, "lowest_form": {"charge": -1, "net_spin_μB": 0, "structure_in_r²SCAN": {"point_group_within_0.1_Å": "2", "in_words": "One F lies between the sites, with 2 Zr at 2.17 Å and 4 O at 2.26 to 2.27 Å. The host's other largest moves are O by 0.46 Å, O by 0.45 Å, O by 0.44 Å and O by 0.43 Å.", "nearest_atoms_Å": ["F 0.00 0.00 0.00", "Zr 1.57 -1.33 -0.70", "Zr -1.56 -1.34 0.71", "O -2.07 0.81 0.38", "O 2.08 0.80 -0.36", "O -0.44 -1.82 -1.28", "O 0.45 -1.81 1.30"]}, "Bader_charges_and_volumes_in_r²SCAN": "F -0.77 e and 9.9 Å³; the perfect host's O -1.52 e and 13.3 Å³; the perfect host's Si +3.32 e and 2.8 Å³; the perfect host's Zr +2.77 e and 9.6 Å³", "elastic_dipole_eV": {"r²SCAN": [3.0, 6.5, 4.8, 0.0, 2.1, 0.0], "HSE06": [3.3, 6.9, 4.9, 0.0, 2.1, 0.0], "PBEsol": [2.3, 5.6, 3.8, 0.0, 1.8, 0.0]}, "relaxation_volume_Å3": {"r²SCAN": 3.4, "HSE06": 3.6, "PBEsol": 2.9}, "relaxation_volume_with_the_Fermi_level_at_the_conduction_band_Å3": {"r²SCAN": -1.0, "HSE06": -0.8, "PBEsol": -1.2}}, "saddle": {"charge": -1, "net_spin_μB": 0, "structure_in_r²SCAN": {"point_group_within_0.1_Å": "1", "in_words": "One F lies between the sites, with 1 Si at 1.77 Å and 1 Si at 2.05 Å. The host's other largest moves are O by 0.52 Å, O by 0.43 Å and O by 0.37 Å.", "nearest_atoms_Å": ["F 0.00 0.00 0.00", "Si 0.72 1.54 0.49", "Si 0.71 -1.65 -0.98", "O 1.08 0.53 1.80", "O -0.44 2.08 -0.62", "O -0.48 -2.16 0.02"]}, "Bader_charges_and_volumes_in_r²SCAN": "F -0.90 e and 9.8 Å³", "elastic_dipole_eV": {"r²SCAN": [1.0, 5.6, 8.1, -0.6, 1.9, 0.2], "HSE06": [1.4, 5.7, 7.6, -0.3, 2.2, 0.2], "PBEsol": [0.9, 4.8, 6.5, -0.1, 2.1, 0.4]}, "relaxation_volume_Å3": {"r²SCAN": 3.1, "HSE06": 3.1, "PBEsol": 2.7}, "relaxation_volume_with_the_Fermi_level_at_the_conduction_band_Å3": {"r²SCAN": -1.3, "HSE06": -1.3, "PBEsol": -1.5}}, "hop": {"largest_moves_between_its_ends": "F by (0.0, 0.2, 1.6) Å", "barrier_eV": {"r²SCAN": 0.13, "HSE06": 0.06, "PBEsol": 0.03}, "migration_dipole_eV": {"r²SCAN": [-3.7, 0.9, 3.3, -0.6, 1.9, 0.2], "HSE06": [-3.7, 0.6, 2.6, -0.3, 2.2, 0.2], "PBEsol": [-3.0, 0.8, 2.7, -0.1, 2.1, 0.4]}, "migration_volume_Å3": {"r²SCAN": -0.3, "HSE06": -0.5, "PBEsol": -0.2}, "slopes_of_the_barrier": {"meV_per_%_of_biaxial_strain": {"(0 0 1)": {"r²SCAN": 49, "HSE06": 47, "PBEsol": 39}}, "meV_per_%_of_strain_under_uniaxial_stress": {"[1 0 0]": {"r²SCAN": 47, "HSE06": 45, "PBEsol": 39}, "[0 1 0]": {"r²SCAN": -1, "HSE06": 0, "PBEsol": -2}}}, "classical_rates_with_an_assumed_prefactor_of_1e13_per_s": {"at_400_°C": "A method's barrier is under 3 kT, so such a rate doesn't apply."}}, "agreement_of_the_methods": "Each of the defect's volumes and slopes has 3 methods. Of the 6 that aren't close to zero, they agree on every sign, and their range is a median 19% of the largest size.", "series_in_r²SCAN": {"hydrostatic_pressure": {"volume_change_%": [-1.5, 0.0, 1.5], "pressure_GPa": [3.48, 0.0, -3.21], "lowest_form": {"mean_distance_from_F_to_its_2_nearest_Zr_Å": [2.17, 2.173, 2.176]}, "saddle": {"mean_distance_from_F_to_its_1_nearest_Si_Å": [1.791, 1.769, 1.763]}, "barrier_eV": [0.129, 0.133, 0.14]}, "biaxial_strain_on_(0 0 1)": {"strain_%": [-2.0, -1.0, 0.0, 1.0, 2.0], "stress_GPa": [-8.51, -4.05, 0.0, 3.64, 6.89], "volume_change_per_unit_strain": 1.36, "lowest_form": {"mean_distance_from_F_to_its_2_nearest_Zr_Å": [2.16, 2.167, 2.173, 2.18, 2.188]}, "saddle": {"mean_distance_from_F_to_its_1_nearest_Si_Å": [1.773, 1.771, 1.769, 1.766, 1.777]}, "barrier_eV": [0.046, 0.087, 0.133, 0.184, 0.242]}, "uniaxial_stress_along_[1 0 0]_unless_another_is_named": {"strain_%": [-1.0, 0.0, 1.0], "stress_GPa": [-3.81, 0.0, 3.53], "volume_change_per_unit_strain": 0.65, "lowest_form": {"direction": ["[1 0 0]", null, "[0 1 0]"], "mean_distance_from_F_to_its_2_nearest_Zr_Å": [2.163, 2.173, 2.171]}, "saddle": {"direction": ["[1 0 0]", null, "[0 1 0]"], "mean_distance_from_F_to_its_1_nearest_Si_Å": [1.767, 1.769, 1.764]}, "barrier_eV": [0.106, 0.133, 0.154]}}, "run_times": ["r²SCAN relaxation and search for lower states of the perfect supercell, in the DFT code (180 atoms): 416 s on 8 vCPUs (AMD EPYC).", "r²SCAN relaxation and search for lower states, in the DFT code (181 atoms): 327 s on 8 vCPUs (AMD EPYC).", "r²SCAN relaxations and searches for lower states under strain of the perfect supercell, in the DFT code, 4 runs (180 atoms): 612 to 976 s each on 8 vCPUs (AMD EPYC).", "r²SCAN relaxations and searches for lower states under strain, in the DFT code (181 atoms): 2,432 s on 8 vCPUs (AMD EPYC).", "r²SCAN saddle search and search for lower states, in the DFT code (181 atoms): 876 s on 8 vCPUs (AMD EPYC).", "r²SCAN saddle searches and searches for lower states under strain, in the DFT code (181 atoms): 2,541 s on 8 vCPUs (AMD EPYC).", "HSE06 relaxation and search for lower states of the perfect supercell, in the DFT code (180 atoms): 40 s on one H100.", "HSE06 relaxation and search for lower states, in the DFT code (181 atoms): 33 s on one H200.", "HSE06 saddle search and search for lower states, in the DFT code (181 atoms): 45 s on one H200.", "PBEsol relaxation and search for lower states of the perfect supercell, in the DFT code (180 atoms): 130 s on 8 vCPUs (AMD EPYC).", "PBEsol relaxation and search for lower states, in the DFT code (181 atoms): 145 s on 8 vCPUs (AMD EPYC).", "PBEsol saddle search and search for lower states, in the DFT code (181 atoms): 270 s on 8 vCPUs (AMD EPYC)."]}